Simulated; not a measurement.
{"formula": "Cs3PdO2", "space_group": "Pnnm", "property": "band gap", "method": {"name": "HSE06, without phonons or spin–orbit coupling", "program": "dft", "known_error": "In our one test on a magnet of a 4d or 5d metal HSE06's gap was about 2 eV wider than the measured one, and in 44 magnetic insulators of 3d metals it missed by 0.7 eV on average."}, "notes": ["Whether the gap is direct is judged in the zone of the magnetic cell, which is twice as large as the crystal's primitive cell and folds its bands.", "The remaining notes are on the crystal's structure and ground state.", "r²SCAN+rVV10 can choose the wrong magnetic order, or give one to a crystal that really has none."], "caution": "Some of these results are doubtful; see the notes after them.", "values": {"band_gap_eV": 1.69, "gap_type": "indirect", "least_direct_gap_eV": 1.8, "sizes_of_the_largest_moments_within_atomic_spheres_μB": {"Pd": 0.5, "O": 0.21}}, "structure": {"cell": {"a": 6.244, "b": 11.593, "c": 4.674}, "sites": [["Cs", "2a", 0, 0, 0], ["Cs", "4g", 0.412, 0.2308, 0], ["Pd", "2c", 0, 0.5, 0], ["O", "4g", 0.2355, 0.6095, 0]], "relaxed_in": "r²SCAN+rVV10", "starting_structure": "a calculated one from the Alexandria database"}, "ground_state": {"method": "r²SCAN+rVV10", "program": "dft", "energy_above_hull_meV_per_atom": 36, "band_gap_eV": 0.23, "magnetic_order": "antiferromagnetic"}, "notes_on_the_results": {"notes": ["HSE06 can hold up moments and open a false gap in a compound of a 4d or 5d metal that is really a metal, as many ruthenates and molybdates are."]}, "run_times": {"this_property": ["HSE06 single point with band energies, 2 runs (24 atoms, 16 k-points, spin-polarised): 1.9 min (bands at 6 k-points) and 2.2 min (bands at 5 k-points) on 32 vCPUs (Intel Xeon)."]}}